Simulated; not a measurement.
{"formula": "Co2Ni5Pt", "space_group": "Immm", "property": "magnetic ground state among collinear orders", "method": {"name": "r²SCAN", "program": "dft", "known_error": "On metals of V to Ni other than oxides and halides in our tests, it told rightly whether a magnet has a net moment or is an antiferromagnet in 82 of 96, made strong magnets' net moments 14% too large on average, and gave moments to 13 of 22 that have no magnetic order. Its competing phases and elements may have used any of our builds. Put on one zero, their energies agreed within 0.13 meV per atom in nine of ten, but about one magnetic run in fifty ended in another state."}, "notes": ["The moments are spins alone, and a site's is that within a sphere whose radius is about 0.4 of its atom's shortest bond.", "A label such as Ni1 counts that element's sites, in the structure's order.", "The values with spin–orbit coupling rest on a further run, with no atom moved and the spins started along c. All the others leave it out.", "Moments that are too large can reverse the polarisation's sign, as they do in iron.", "r²SCAN puts the magnetic metals Cr, Fe and Co too low in energy beside many of their compounds, so one that has been made can seem unstable, most of all where that element is among its competing phases.", "In our tests r²SCAN made most magnetic metals' net moments too large, a few by over half. A weak moment can be several times too large, and even a large one may not be real."], "caution": "Some of these results are doubtful; see the notes after them.", "values": {"magnetic_order": "ferromagnetic", "kind_of_order_is_decided_in_this_method": true, "net_moment_μB_per_formula_unit": 7.73, "magnetisation_T": 0.99, "site_moments_μB": {"Co": 2.04, "Ni1": 0.79, "Ni2": 0.8, "Pt": 0.27}, "spin_polarisation_at_fermi_level_percent": -72, "with_spin_orbit": {"sizes_of_spin_moments_μB": {"Co": 2.05, "Ni": 0.82, "Pt": 0.29}, "net_spin_moment_μB_per_formula_unit": 7.88}, "without_it_on_the_same_k_points": {"sizes_of_spin_moments_μB": {"Co": 2.06, "Ni": 0.82, "Pt": 0.28}, "net_spin_moment_μB_per_formula_unit": 7.88}, "list_of_orders": [{"order": "parallel spins", "energy_meV_per_magnetic_atom": 0}, {"order": "spins opposed in all of the Co–Ni2 pairs at 2.36 Å, none at 2.44 Å and none of the Ni2–Ni2 pairs at 2.46 Å (0.6 to 0.9 μB on Ni)", "energy_meV_per_magnetic_atom": 64}, {"order": "spins opposed in half of the Co–Ni2 pairs at 2.36 Å, half at 2.44 Å and none of the Ni2–Ni2 pairs at 2.46 Å (0.4 to 0.7 μB on Ni)", "energy_meV_per_magnetic_atom": 88}]}, "structure": {"cell": {"a": 2.522, "b": 7.681, "c": 9.37}, "sites": [["Co", "4i", 0, 0, 0.2522], ["Ni", "2a", 0, 0, 0], ["Ni", "8l", 0, 0.272, 0.3688], ["Pt", "2d", 0.5, 0, 0.5]], "relaxed_in": "r²SCAN", "starting_structure": "a calculated one from the Alexandria database"}, "ground_state": {"method": "r²SCAN", "program": "dft", "energy_above_hull_meV_per_atom": 95}, "notes_on_the_results": {"notes": ["By their coarse meshes of k-points, the list's energies can be several meV off.", "The polarisation is averaged over about 0.1 eV, and is negative since it favours the minority spin.", "This is the lowest state found from 18 collinear starts. The list's distances and energies, per Co or Ni atom, are from rougher runs with fewer k-points, on the structure relaxed from parallel spins. With the two compared states relaxed and with the full k-points, the best other state lies 62 meV per Co or Ni atom higher. The list leaves out further states, from +120 up."]}}